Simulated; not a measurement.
{"property": "binding energies and charge levels of a defect pair", "host": "fluorite CaF₂", "formula": "CaF2", "space_group": "Fm-3m", "defect": "a vacancy of F next to an interstitial H", "symbol": "v_F–H_i", "method": "The defects' values and the gaps are calculated by DFT, and not measured. The main ones are the hybrid HSE06's, with PBE0's and r²SCAN's beside them where those were obtained. The program is the DFT code, a plane-wave PAW code, at 420 eV, with one mean-value k-point in each supercell. In every functional the cell is held at r²SCAN's lattice, and the host's sites and the distances between them are r²SCAN's. At each charge r²SCAN relaxed many starts in the small cell (sites, bonds made or broken, spins and random moves), and the best of those in the main cell. HSE06 then relaxed the best few at the charges that might be stable, with further starts where a carrier might settle on one atom. PBE0, whose gap is wider, relaxed HSE06's lowest states again. Charged cells have Kumagai and Oba's correction (Phys. Rev. B 89, 195205), by our own code, with the static permittivity. Band edges are the perfect crystal's in the same functional, a hybrid's from a coarse mesh plus r²SCAN's change to a fine one, and they aren't shifted to the measured gap. As a check of the size, r²SCAN's lowest structures were relaxed again in the large cell. There is no spin–orbit coupling, dispersion term or vibrational energy. Each run's spin is collinear and fixed. Open shells with no net spin were tried only on dangling bonds in a covalent crystal, or where some moments had turned over by themselves. Holes on separate anions were mostly tried only with parallel spins, so their net spin is undecided.", "known_error": "Against 60 measured levels of pairs, most of them in Si and none a deep one in an oxide, this method's HSE06 missed by 0.09 eV on average and by at most 0.42, so close levels or spins may be in the wrong order, and 14 of the 60 came out metastable or at or beyond a band's edge. Against 18 measured binding energies HSE06 missed by 0.21 eV on average and by at most 0.74, nearly always binding too strongly. Other functionals' values weren't checked against measurements. Levels in wide-gap oxides and nitrides are probably less sure, since they move with the share of exact exchange. The large cell moved about 95% of r²SCAN's levels and bindings by 0.09 eV or less, though it tends to move a layered host's further. Searching 61 defects again, with three times the random moves, found a lower state in HSE06 for 5 of them, by 0.2 to 0.5 eV, and at 7 of 183 stable charges.", "definitions": "The two parts are nearest neighbours of their kinds of site, and an interstitial lies beside its partner or on an atom beside it. A binding energy is the separate parts' energy less the pair's, so it's positive where they attract. At a fixed charge the parts share it in the cheapest way that their counted states allow, which may leave a hole (h⁺) or an electron (e⁻) to the crystal. At a given Fermi level each has its own stable charge, and electrons come and go at that level. A neutral defect is the lowest of its neutral state and its charged ones with their carriers given to the crystal, at the band's edge or self-trapped. Each charge has the lowest sites, shape and spin that were found for it, so a level may join states on unlike sites. Levels are thermodynamic. Stable charges, structures and unlabelled values are HSE06's. A level at or just beyond an edge is of a localised state, and may lie inside the real gap, above all where HSE06's is too narrow. Another functional's values are for the same charges, from its own valence band, and may lie outside its own gap. They're left out where no such state was obtained in it, or its lowest isn't counted. A state isn't counted if a carrier has over 30% of its weight spread on the far half of the atoms, so shallow, hydrogen-like levels are missing, and such a donor or acceptor shows as charged across the gap. Nor is one in which the host breaks down at an extreme charge, by joining its anions with more holes than the parts bring or by further atoms leaving their sites, though most that have a milder charge's shape do count, as do most pairs with v_O at +2. Such states weren't searched in full. A state's energy is its cell's less the perfect cell's, with its electrons exchanged at the valence band's top and no reservoir for its atoms. Its nearest atoms are in Å from its middle. An atom's moment is the spin in its share of the cell, which can be a neighbour's dangling bond's. A small v is a vacancy.", "notes_with_values_in_HSE06_unless_they_name_another_method": ["Some of these results are doubtful; see the notes after them."], "band_gap_eV": {"HSE06": 9.45, "PBE0": 10.22, "r2SCAN": 8.03}, "binding_energies": {"at_fixed_charge": [{"reaction": "v_F(+1) + H_i(+1) → v_F–H_i(+2)", "binding_eV": {"HSE06": -0.24, "PBE0": -0.24, "r2SCAN": -0.29, "r2SCAN_in_the_large_cell": -0.27}}, {"reaction": "v_F(+1) + H_i(-1) → v_F–H_i(0)", "binding_eV": {"HSE06": 2.3, "PBE0": 2.29, "r2SCAN": 2.32, "r2SCAN_in_the_large_cell": 2.34}}], "by_fermi_level_in_HSE06": [{"fermi_level": "the host's own trapped hole's", "reaction": "v_F(+1) + H_i(+1) → v_F–H_i(+2)", "binding_eV": {"HSE06": -0.24}}, {"fermi_level": "mid-gap", "reaction": "v_F(+1) + H_i(+1) → v_F–H_i(+2)", "binding_eV": {"HSE06": -0.24}}, {"fermi_level": "the conduction band's bottom", "reaction": "v_F(-1) + H_i(-1) → v_F–H_i(0) + 2 e⁻", "binding_eV": {"HSE06": -0.39}}], "between_neutral_defects_in_HSE06": {"binding_eV": {"HSE06": 4.27}, "with_their_carriers_in_the_crystal": []}}, "stable_charges_in_HSE06": [2, 0], "charge_transition_levels": [{"transition": "(+2/0)", "above_valence_band_eV": {"HSE06": 4.77, "PBE0": 5.17, "r2SCAN": 3.55, "r2SCAN_in_the_large_cell": 3.55}, "below_conduction_band_in_HSE06_eV": 4.68}], "levels_of_metastable_charges_between": [{"transition": "(+2/+1)", "above_valence_band_eV": {"HSE06": 6.02, "r2SCAN": 4.63}, "below_conduction_band_in_HSE06_eV": 3.43}, {"transition": "(+1/0)", "above_valence_band_eV": {"HSE06": 3.52, "r2SCAN": 2.48}, "below_conduction_band_in_HSE06_eV": 5.93}], "levels_at_or_just_beyond_an_edge_in_HSE06": [{"transition": "(0/-2)", "above_valence_band_eV": {"HSE06": 9.46, "PBE0": 9.86, "r2SCAN": 8.34, "r2SCAN_in_the_large_cell": 8.35}, "below_conduction_band_in_HSE06_eV": -0.01, "below_conduction_band_in_PBE0_eV": 0.36}], "parts_alone": {"v_F": {"stable_charges_in_HSE06": [1, 0, -1], "charge_transition_levels": [{"transition": "(+1/0)", "above_valence_band_eV": {"HSE06": 7.66, "PBE0": 8.06, "r2SCAN": 6.46, "r2SCAN_in_the_large_cell": 6.45}, "below_conduction_band_in_HSE06_eV": 1.79}, {"transition": "(0/-1)", "above_valence_band_eV": {"HSE06": 8.55, "PBE0": 8.96, "r2SCAN": 7.5, "r2SCAN_in_the_large_cell": 7.5}, "below_conduction_band_in_HSE06_eV": 0.9}]}, "H_i": {"stable_charges_in_HSE06": [1, -1], "charge_transition_levels": [{"transition": "(+1/-1)", "above_valence_band_eV": {"HSE06": 6.04, "PBE0": 6.43, "r2SCAN": 4.86, "r2SCAN_in_the_large_cell": 4.86}, "below_conduction_band_in_HSE06_eV": 3.41}], "levels_of_metastable_charges_between": [{"transition": "(+1/0)", "above_valence_band_eV": {"HSE06": 6.39, "PBE0": 6.77, "r2SCAN": 5.06, "r2SCAN_in_the_large_cell": 5.04}, "below_conduction_band_in_HSE06_eV": 3.06}, {"transition": "(0/-1)", "above_valence_band_eV": {"HSE06": 5.69, "PBE0": 6.09, "r2SCAN": 4.66, "r2SCAN_in_the_large_cell": 4.68}, "below_conduction_band_in_HSE06_eV": 3.76}]}}, "states": [{"method": "HSE06", "charge": 2, "stable_for_fermi_levels_eV": [0.0, 4.77], "net_spin_μB": 0, "structure": "One F lies between the sites, with 1 H at 1.13 Å, 2 Ca at 2.24 Å and 4 F at 2.25 to 2.90 Å. One F lies between the sites, with 1 H at 1.12 Å, 2 Ca at 2.24 Å and 5 F at 2.25 to 2.88 Å. One H lies on a 4-fold site of F, with 2 F at 1.12 to 1.13 Å. A 4-fold site of F is empty, 1.58 Å from the F, 3.83 Å from the F and 2.70 Å from the H. A 4-fold site of F is empty, 3.86 Å from the F, 1.61 Å from the F and 2.73 Å from the H.", "energy_eV": {"HSE06": 785.063}, "of_which_Kumagai_Oba_correction_eV": 0.74, "nearest_atoms": ["F 0.00 -1.13 -0.01", "F 0.00 1.12 0.00", "H 0.00 -0.01 -0.01", "Ca 1.57 1.39 -1.56", "Ca -1.57 1.38 1.57", "Ca -1.58 -1.38 -1.58", "Ca 1.57 -1.36 1.58", "F 0.00 5.16 0.01", "F 0.01 -5.15 0.01", "Ca -1.43 -4.17 1.44", "Ca -1.45 4.16 -1.45", "Ca 1.45 -4.15 -1.45", "Ca 1.46 4.19 1.46", "F 0.04 -2.75 2.56", "F -0.04 2.77 2.56", "F 2.55 2.81 -0.04", "F -2.55 -2.80 -0.06", "F 2.56 -2.74 0.04", "F -2.56 2.75 0.04", "F 0.04 2.76 -2.56", "F -0.04 -2.75 -2.57", "F 0.00 0.01 -2.65", "F -2.65 -0.02 0.00", "F 2.65 0.03 0.01", "F 0.00 0.01 2.66"], "next_state_found": {"method": "HSE06", "higher_by_eV": {"HSE06": 0.18}, "net_spin_μB": 0, "structure": "One F lies between the sites, with 1 H at 1.11 Å, 3 F at 2.23 to 2.71 Å and 2 Ca at 2.27 to 2.33 Å. One H lies between the sites, with 2 F at 1.11 to 1.15 Å. A 4-fold site of F is empty, 1.10 Å from the F and 2.09 Å from the H. A 4-fold site of F is empty, 1.67 Å from the F and 1.42 Å from the H. The two empty sites are 2.72 Å apart. Those two atoms are 1.11 Å apart. Of the host's other atoms, these have drawn apart: Ca–F from 2.35 to 3.25 Å."}}, {"method": "HSE06", "charge": 1, "stable_for_fermi_levels_eV": null, "net_spin_μB": 1, "structure": "One H lies on a 4-fold site of F, with 6 F at 2.49 to 2.50 Å and 4 Ca at 2.55 Å. Its largest moments, in μB, are 0.84 on H.", "energy_eV": {"HSE06": 791.085}, "of_which_Kumagai_Oba_correction_eV": 0.181}, {"method": "HSE06", "charge": 0, "stable_for_fermi_levels_eV": [4.77, 9.45], "net_spin_μB": 0, "structure": "One H lies on a 4-fold site of F, with 4 Ca at 2.35 Å and 6 F at 2.71 Å.", "energy_eV": {"HSE06": 794.609}, "of_which_Kumagai_Oba_correction_eV": 0, "nearest_atoms": ["H 0.00 0.00 0.00", "Ca 1.36 1.36 1.36", "Ca 1.36 -1.36 -1.36", "Ca -1.36 1.36 -1.36", "Ca -1.36 -1.36 1.36", "F 0.00 0.00 2.71", "F 0.00 0.00 -2.71", "F -2.71 0.00 0.00", "F 2.71 0.00 0.00", "F 0.00 2.71 0.00", "F 0.00 -2.71 0.00"]}, {"method": "HSE06", "charge": -1, "stable_for_fermi_levels_eV": null, "net_spin_μB": 1, "structure": "One H lies on a 4-fold site of F, with 4 Ca at 2.25 to 2.30 Å and 3 F at 2.66 Å. Its largest moments, in μB, are 0.12 on H.", "energy_eV": {"HSE06": 804.172}, "of_which_Kumagai_Oba_correction_eV": 0.248}, {"method": "HSE06", "charge": -2, "stable_for_fermi_levels_eV": null, "net_spin_μB": 0, "structure": "One H lies between the sites, with 8 F at 2.46 to 2.54 Å and 4 Ca at 2.51 to 2.61 Å. A 4-fold site of F is empty, 4.58 Å from the H.", "energy_eV": {"HSE06": 813.527}, "of_which_Kumagai_Oba_correction_eV": 0.899}, {"method": "HSE06", "charge": -3, "stable_for_fermi_levels_eV": null, "net_spin_μB": 1, "structure": "One H lies between the sites, with 8 F at 2.43 to 2.57 Å and 4 Ca at 2.44 to 2.57 Å. A 4-fold site of F is empty, 4.63 Å from the H. Its largest moments, in μB, are 0.11 on Ca and 0.11 on Ca.", "energy_eV": {"HSE06": 823.958}, "of_which_Kumagai_Oba_correction_eV": 1.905}], "search": {"charges_tried": [-4, -3, -2, -1, 0, 1, 2], "r2SCAN_relaxations_in_the_small_cell": 408, "r2SCAN_relaxations_in_the_main_cell": 48, "HSE06_relaxations": 21}, "host_crystal": {"lattice": "relaxed in r²SCAN", "primitive_cell_Å": ["2.7193 -2.7193 0.0000", "-2.7193 0.0000 -2.7193", "2.7193 2.7193 0.0000"], "atoms_Å": ["Ca 0.0000 0.0000 0.0000", "F 1.3596 -1.3596 -1.3596", "F 1.3596 1.3596 -1.3596"], "static_permittivity_in_r2SCAN_xx_yy_zz": [7.2, 7.2, 7.2], "supercells": {"small": {"atoms": 72, "nearest_image_Å": 10.2}, "main": {"atoms": 120, "nearest_image_Å": 12.8, "matrix": [[-4, -3, -1], [-2, 2, 1], [-2, -3, -4]], "k_point": [0.23, -0.23, 0.25]}, "large": {"atoms": 240, "nearest_image_Å": 16.3}}}, "notes_on_the_results": {"notes_with_values_in_HSE06_unless_they_name_another_method": ["v_F–H_i(0) is simply that atom on the vacancy's site.", "In HSE06 the host traps a hole by itself, 0.40 eV from the band's edge, so a further one that a defect holds no more than 0.05 eV deeper isn't counted."]}, "run_times": ["search of many r²SCAN relaxations, four at a time, in the small cell, 11 runs (71 to 73 atoms): 656 to 2,064 s each on 16 vCPUs (AMD EPYC).", "r²SCAN relaxation, in the main cell, 49 runs: 36 to 268 s each on 8 vCPUs (AMD EPYC, Intel Xeon).", "HSE06 band edges, in the primitive cell (3 atoms): 7 s on 32 vCPUs (AMD EPYC).", "r²SCAN band edges, in the primitive cell, 2 runs (3 atoms): 5 to 17 s each on 32 vCPUs (AMD EPYC).", "HSE06 relaxation, in the main cell, 22 runs: 5 to 14 s each on one H100.", "r²SCAN relaxation, in the large cell, 4 runs: 4 to 6 s each on one H100.", "PBE0 relaxation, in the main cell, 4 runs: 5 s each on one H100.", "PBE0 band edges, in the primitive cell (3 atoms): 6 s on 32 vCPUs (AMD EPYC)."]}